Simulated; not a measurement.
{"material": "amorphous Zr₀.₆Ca₀.₄O₁.₆ on GaN", "family": "amorphous insulators on GaN and silicon carbide", "design": {"channel": "GaN", "host": "Zr", "guest": "Ca", "share": 0.4, "nitrogen": 0}, "what": "one cell of amorphous Zr₀.₆Ca₀.₄O₁.₆", "formula": "Ca16Zr24O64", "method": "Quenched from the melt with the learned potential PET-MAD, which also gave the vibrations, and relaxed with its cell in r²SCAN (our DFT code). The gap with vibrations is from one snapshot, so its difference from the gap at rest is noisy. A gap is at Γ. It passes over one filled level for every 20 anions, and up to as many empty ones that are spread over fewer than ten atoms. The optical permittivity is from r²SCAN in VASP.", "check_against_measurements": {"summary": "Barriers for holes were compared with 18 photoemission values from three groups, mostly of simple oxides on GaN. A change of insulator within one group's values was 0.63 eV off, against 1.03 eV for predicting no change, but among the metal oxides alone it was hardly better than predicting no change. Barriers for electrons failed the same check (1.6 eV off, no better than no change), and oxynitrides, the interface's own dipole and the other properties are unchecked.", "properties": {"barrier for holes": {"bar": "missed, with an error in a change of 0.63 eV, where 0.5 was allowed and predicting no change gives 1.03", "least_change_taken_as_resolved": "0.65 eV"}}, "failed": {"barrier for electrons": "an error in a change of 1.63 eV, against a bar of 0.50 and 1.60 for predicting no change"}}, "known_limit": "Against 12 measured cases on GaN and SiC, ten of this method's conduction edges were within about 0.8 eV, as often high as low. MgO's was about 3 eV too low, and that of an oxide of Al and Ti 1.5 eV too high. So a change in the barrier for electrons between insulators was no better than predicting none.", "caveats": ["By our own rule, a cell is partly crystallised if its cations' strongest Bragg peak is over half a perfect crystal's. Glassy ones have 0.15 to 0.4 of it, and some lie between.", "The hybrid's gaps of these glasses can miss those of real films by about 2 eV either way. Silica's is 9.9 eV against a measured 8.9 (Afanas'ev and Stesmans, 2000), and MgO's barriers on GaN are 2.3 eV for holes and 0.1 for electrons, against a measured 1.2 and 2.8 (Supardan and colleagues, 2019)."], "quench_ps": 14.1, "partly_crystallised": false, "density_g_cm3": 4.434, "optical_permittivity_zz": 3.885, "gap_ev": {"r2scan": 3.928, "hse06": 4.961, "dielectric_dependent_pbe0": 5.78, "dielectric_dependent_pbe0_with_vibrations": 5.536}, "cations": {"Ca": {"anions_around": 6.25, "median_bond_angstrom": 2.384}, "Zr": {"anions_around": 6.208, "median_bond_angstrom": 2.113}}, "largest_force_left_ev_angstrom": 0.035, "structure_from_learned_potential": {"lattice_angstrom": [[11.389, 0.0, 0.0], [0.0, 11.389, 0.0], [0.0, 0.0, 11.389]], "sites_fractional": [["O", 0.6114, 0.8768, 0.5233], ["Ca", 0.8065, 0.6526, 0.326], ["Zr", 0.1404, 0.0169, 0.0237], ["Ca", 0.7307, 0.4119, 0.1083], ["O", 0.7737, 0.8637, 0.1952], ["O", 0.2905, 0.44, 0.51], ["O", 0.4348, 0.056, 0.0364], ["Ca", 0.6642, 0.1713, 0.4578], ["Ca", 0.9415, 0.3479, 0.4103], ["Zr", 0.4199, 0.5269, 0.1544], ["O", 0.618, 0.3601, 0.7809], ["O", 0.4536, 0.5319, 0.7176], ["Ca", 0.7209, 0.434, 0.6103], ["Zr", 0.213, 0.2736, 0.911], ["O", 0.0337, 0.7977, 0.6424], ["O", 0.4726, 0.9091, 0.3447], ["O", 0.251, 0.7468, 0.9282], ["O", 0.2418, 0.7321, 0.6993], ["Zr", 0.4413, 0.9451, 0.5535], ["O", 0.9811, 0.7108, 0.234], ["Zr", 0.9182, 0.0232, 0.8302], ["Ca", 0.418, 0.723, 0.795], ["O", 0.4507, 0.5718, 0.9683], ["O", 0.8072, 0.9784, 0.9577], ["O", 0.795, 0.9936, 0.451], ["Zr", 0.9522, 0.2548, 0.6638], ["O", 0.0672, 0.2807, 0.8102], ["Zr", 0.4594, 0.4249, 0.8641], ["O", 0.0925, 0.4346, 0.3236], ["Ca", 0.0128, 0.5273, 0.156], ["O", 0.607, 0.7709, 0.7527], ["O", 0.0521, 0.9208, 0.4462], ["Zr", 0.4592, 0.7307, 0.3579], ["O", 0.2351, 0.0761, 0.8751], ["O", 0.5691, 0.3196, 0.0009], ["O", 0.0052, 0.131, 0.9949], ["O", 0.482, 0.1049, 0.5039], ["Ca", 0.1202, 0.2684, 0.213], ["O", 0.2344, 0.1822, 0.0739], ["O", 0.0046, 0.9277, 0.1161], ["O", 0.7754, 0.2254, 0.0266], ["Zr", 0.4576, 0.5064, 0.5429], ["Zr", 0.674, 0.8865, 0.8713], ["O", 0.8141, 0.6047, 0.1216], ["Zr", 0.1127, 0.7594, 0.8161], ["O", 0.9232, 0.346, 0.1511], ["Ca", 0.1096, 0.8494, 0.268], ["O", 0.0275, 0.6033, 0.7703], ["O", 0.3491, 0.3868, 0.0417], ["Ca", 0.8373, 0.0692, 0.1477], ["O", 0.4204, 0.9386, 0.7315], ["O", 0.5444, 0.3636, 0.5163], ["Zr", 0.4142, 0.0594, 0.8591], ["O", 0.7781, 0.7439, 0.9403], ["O", 0.8404, 0.7538, 0.5125], ["O", 0.1141, 0.6091, 0.5168], ["O", 0.979, 0.0655, 0.6489], ["O", 0.8152, 0.9136, 0.7283], ["O", 0.6634, 0.0786, 0.2727], ["Ca", 0.1611, 0.4489, 0.6635], ["O", 0.4352, 0.7052, 0.1789], ["O", 0.1025, 0.3833, 0.0136], ["O", 0.0903, 0.2516, 0.5495], ["O", 0.4056, 0.5503, 0.3547], ["O", 0.2337, 0.5556, 0.184], ["Zr", 0.4317, 0.2334, 0.0815], ["Zr", 0.8723, 0.6032, 0.8747], ["Zr", 0.9407, 0.2992, 0.9765], ["Zr", 0.6762, 0.2272, 0.8796], ["O", 0.6287, 0.738, 0.3163], ["O", 0.8127, 0.2642, 0.5512], ["Ca", 0.3717, 0.8363, 0.0588], ["Zr", 0.6707, 0.9216, 0.3397], ["O", 0.9596, 0.4309, 0.6388], ["Ca", 0.6305, 0.6982, 0.1029], ["O", 0.2369, 0.1575, 0.3556], ["Ca", 0.3704, 0.0488, 0.2628], ["O", 0.0105, 0.6755, 0.9768], ["O", 0.6071, 0.6038, 0.5227], ["O", 0.5426, 0.8383, 0.9692], ["Ca", 0.3819, 0.2639, 0.4396], ["Zr", 0.6819, 0.7357, 0.6038], ["O", 0.8479, 0.198, 0.8114], ["Zr", 0.9479, 0.6106, 0.5876], ["O", 0.7988, 0.6153, 0.7061], ["O", 0.4417, 0.2433, 0.2483], ["O", 0.2381, 0.7334, 0.3682], ["O", 0.2388, 0.9453, 0.1516], ["O", 0.6035, 0.0695, 0.8428], ["O", 0.8393, 0.4401, 0.9202], ["Zr", 0.9097, 0.9201, 0.5601], ["O", 0.5844, 0.51, 0.1837], ["O", 0.4008, 0.2369, 0.864], ["O", 0.3963, 0.7542, 0.5299], ["Zr", 0.1091, 0.1017, 0.4542], ["Zr", 0.8999, 0.7825, 0.0938], ["Ca", 0.2167, 0.5509, 0.9795], ["O", 0.9992, 0.157, 0.3337], ["O", 0.0556, 0.9205, 0.8774], ["O", 0.857, 0.523, 0.4599], ["Zr", 0.2156, 0.5485, 0.3707], ["O", 0.2736, 0.4247, 0.8279], ["O", 0.2627, 0.9608, 0.5213], ["Zr", 0.1973, 0.7928, 0.538]]}, "structure_after_r2scan": {"lattice_angstrom": [[11.445, 0.18, -0.118], [0.18, 11.365, 0.195], [-0.118, 0.195, 11.104]], "sites_fractional": [["O", 0.586, 0.8667, 0.469], ["Ca", 0.7733, 0.6197, 0.3096], ["Zr", 0.1209, 0.0167, 0.0243], ["Ca", 0.7312, 0.4109, 0.0784], ["O", 0.7353, 0.9009, 0.1394], ["O", 0.2825, 0.4523, 0.5457], ["O", 0.4381, 0.0429, 0.0487], ["Ca", 0.5962, 0.2034, 0.4203], ["Ca", 0.9182, 0.35, 0.3842], ["Zr", 0.4598, 0.4701, 0.2297], ["O", 0.6459, 0.3186, 0.7859], ["O", 0.472, 0.5365, 0.7376], ["Ca", 0.7187, 0.4159, 0.622], ["Zr", 0.2345, 0.2874, 0.9373], ["O", 0.0328, 0.8425, 0.6648], ["O", 0.4451, 0.8864, 0.2781], ["O", 0.2485, 0.741, 0.9429], ["O", 0.2242, 0.7038, 0.7039], ["Zr", 0.435, 0.9343, 0.5702], ["O", 0.9398, 0.7197, 0.2295], ["Zr", 0.9171, 0.9874, 0.7642], ["Ca", 0.4038, 0.7318, 0.7905], ["O", 0.6136, 0.5234, 0.942], ["O", 0.792, 0.9938, 0.8915], ["O", 0.7806, 0.9969, 0.3737], ["Zr", 0.9795, 0.2551, 0.6634], ["O", 0.0804, 0.296, 0.834], ["Zr", 0.5087, 0.4088, 0.8772], ["O", 0.0684, 0.4615, 0.3379], ["Ca", 0.0001, 0.5407, 0.148], ["O", 0.5708, 0.8182, 0.7025], ["O", 0.0495, 0.9096, 0.4282], ["Zr", 0.4676, 0.7264, 0.3582], ["O", 0.2293, 0.0963, 0.9027], ["O", 0.6038, 0.2624, 0.0071], ["O", 0.0576, 0.1674, 0.0771], ["O", 0.4609, 0.0952, 0.5044], ["Ca", 0.1477, 0.2983, 0.2253], ["O", 0.2956, 0.224, 0.107], ["O", 0.9816, 0.9346, 0.114], ["O", 0.8206, 0.208, 0.0266], ["Zr", 0.4554, 0.5091, 0.5634], ["Zr", 0.6486, 0.89, 0.8485], ["O", 0.8102, 0.6096, 0.079], ["Zr", 0.1024, 0.7578, 0.8287], ["O", 0.9168, 0.3664, 0.1617], ["Ca", 0.0958, 0.8295, 0.2558], ["O", 0.0042, 0.6154, 0.7674], ["O", 0.4377, 0.4093, 0.0592], ["Ca", 0.8837, 0.0928, 0.1908], ["O", 0.3782, 0.9468, 0.7392], ["O", 0.5322, 0.3588, 0.5401], ["Zr", 0.405, 0.0632, 0.8736], ["O", 0.7638, 0.7638, 0.9152], ["O", 0.8363, 0.7514, 0.4888], ["O", 0.0924, 0.6353, 0.5159], ["O", 0.9634, 0.0633, 0.5975], ["O", 0.7904, 0.9044, 0.6637], ["O", 0.5684, 0.095, 0.2447], ["Ca", 0.1684, 0.493, 0.7112], ["O", 0.4308, 0.6569, 0.1708], ["O", 0.1186, 0.4047, 0.036], ["O", 0.1376, 0.2117, 0.5905], ["O", 0.4075, 0.5556, 0.3868], ["O", 0.2645, 0.482, 0.2277], ["Zr", 0.4755, 0.2135, 0.115], ["Zr", 0.8542, 0.6082, 0.879], ["Zr", 0.9657, 0.3072, 0.9867], ["Zr", 0.7151, 0.1779, 0.8829], ["O", 0.6258, 0.7443, 0.2775], ["O", 0.835, 0.2731, 0.5565], ["Ca", 0.3758, 0.8379, 0.085], ["Zr", 0.6346, 0.9289, 0.2836], ["O", 0.9968, 0.429, 0.6269], ["Ca", 0.6119, 0.6716, 0.0706], ["O", 0.2342, 0.1777, 0.3738], ["Ca", 0.3454, 0.0536, 0.2772], ["O", 0.9932, 0.698, 0.9722], ["O", 0.5889, 0.6225, 0.508], ["O", 0.5197, 0.823, 0.9444], ["Ca", 0.3301, 0.25, 0.5291], ["Zr", 0.682, 0.7454, 0.5863], ["O", 0.8865, 0.1706, 0.7975], ["Zr", 0.9343, 0.5948, 0.5809], ["O", 0.7802, 0.617, 0.6969], ["O", 0.4699, 0.296, 0.2814], ["O", 0.231, 0.7222, 0.3632], ["O", 0.2214, 0.9463, 0.1538], ["O", 0.5835, 0.0626, 0.8326], ["O", 0.861, 0.4358, 0.9078], ["Zr", 0.8883, 0.9227, 0.5004], ["O", 0.6311, 0.4955, 0.229], ["O", 0.4042, 0.2393, 0.8693], ["O", 0.3809, 0.7613, 0.5358], ["Zr", 0.1122, 0.0899, 0.4639], ["Zr", 0.8712, 0.7995, 0.0807], ["Ca", 0.2731, 0.5499, 0.0335], ["O", 0.9969, 0.1623, 0.3458], ["O", 0.048, 0.9282, 0.88], ["O", 0.8308, 0.5111, 0.4691], ["Zr", 0.2106, 0.5427, 0.3892], ["O", 0.296, 0.4416, 0.866], ["O", 0.2581, 0.9598, 0.5056], ["Zr", 0.1879, 0.7902, 0.5399]]}, "run_times": ["r²SCAN and HSE06 on the channel's crystal in our DFT code (4 atoms): 11 s on 16 vCPUs (Intel Xeon).", "melt, quench and vibrations of the glass with PET-MAD, 6 runs (104 atoms): 931 to 984 s each on 4 vCPUs (Intel Xeon).", "r²SCAN relaxation of the glass in our DFT code, 6 runs (104 atoms): 106 to 472 s each on 16 vCPUs (AMD EPYC, Intel Xeon).", "levels of the glass in our DFT code, once with HSE06 and twice with dielectric-dependent PBE0, 6 runs (104 atoms): 231 to 384 s each on 16 vCPUs (AMD EPYC).", "melt and quench of the insulator on the channel with PET-MAD, 10 runs (286 atoms): 710 to 1,575 s each on 16 vCPUs (AMD EPYC, Intel Xeon).", "r²SCAN relaxation of the stack in our DFT code, 10 runs (376 atoms): 304 to 622 s each on 16 vCPUs (AMD EPYC, Intel Xeon)."]}